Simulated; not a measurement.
{"formula": "Ba8P4OF2", "space_group": "I4/mmm", "property": "band gap", "method": {"name": "HSE06, without phonons or spin–orbit coupling, but for the values that name the coupling", "program": "dft", "known_error": "In our tests on 150 semiconductors to which it gave 1 to 4 eV, HSE06 missed the measured gap by 0.3 eV on average, and was up to about 1 eV too narrow in ionic ones."}, "notes": ["Coordinates of k are in the reciprocal axes of the conventional cell."], "structure": {"cell": {"a": 5.038, "c": 35.313}, "sites": [["Ba", "4c", 0, 0.5, 0], ["Ba", "4d", 0, 0.5, 0.25], ["Ba", "4e", 0, 0, 0.0861], ["Ba", "4e", 0, 0, 0.3457], ["P", "4e", 0, 0, 0.1788], ["P", "4e", 0, 0, 0.4352], ["O", "2a", 0, 0, 0], ["F", "4e", 0, 0, 0.2733]], "relaxed_in": "r²SCAN+rVV10", "starting_structure": "a calculated one from the Open Quantum Materials Database"}, "values": {"band_gap_eV": 1.27, "gap_type": "direct", "valence_top_at": "zone-boundary point k = (0, 0, 1)", "conduction_bottom_at": "zone-boundary point k = (0, 0, 1)", "least_direct_gap_eV": 1.27, "band_gap_with_spin_orbit_eV": 1.25}, "ground_state": {"method": "r²SCAN+rVV10", "program": "dft", "energy_above_hull_meV_per_atom": 53, "band_gap_eV": 0.77, "magnetic_order": "none"}, "notes_on_the_results": {"notes": ["The gap with spin–orbit coupling is HSE06's, less the 0.02 eV that the coupling takes from the gap in r²SCAN on this structure."]}, "run_times": {"this_property": ["HSE06 single point with band energies (15 atoms, 49 k-points, bands at 3 k-points): 24 s on 16 vCPUs (AMD EPYC).", "r²SCAN single point, 2 runs (15 atoms): 9 s (25 k-points) and 15 s (128 k-points) on 4 vCPUs (AMD EPYC).", "r²SCAN single point with band energies (15 atoms, 49 k-points, bands at 44 k-points): 16 s on 16 vCPUs (Intel Xeon).", "r²SCAN single point with band energies (15 atoms, 49 k-points, bands at 6 k-points): 13 s on 4 vCPUs (AMD EPYC).", "r²SCAN+SOC single point with band energies (15 atoms, 49 k-points, with a search for the band edges over many further k-points): 14 s on 16 vCPUs (AMD EPYC).", "Together these used 17 vCPU-minutes.", "Of these, the runs added for a study of the band edges with spin–orbit coupling (methods run: r²SCAN, r²SCAN+SOC) used 10 vCPU-minutes.", "A calculation may also rest on runs that weren't added for it."]}}